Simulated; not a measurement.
{"formula": "Zr2TaTe6", "space_group": "C2/m", "property": "orbital make-up of the electronic states", "method": {"name": "r²SCAN+rVV10, with Löwdin's projections of the states", "program": "our DFT code", "known_error": "In our tests on 61 crystals, our DFT code and VASP agreed within 0.05 eV on a centre and 1 point on a share nine times in ten, but another choice of orbitals often changes a share by 10 to 60% of itself, and typically moves a centre by 0.1 eV, or by 0.3 for an early metal's d and 0.7 for a metal's p."}, "notes": ["Our DFT code projects the states on free atoms' orbitals, made orthogonal by Löwdin's method, and our own script averages over energy, so counts and shares are approximate.", "A shell's centre is the mean energy of the middle 80% of its filled states, over all its element's atoms, and its marks are the means around their 10% and 90% points. Its count includes its share of the bonds, so a formally empty shell has one too.", "Energies are from the Fermi level, and states are counted down to −17 eV. A shell may have gaps between its marks, so its centre is a mean and needn't be a level. Weight in a distant band can pull a mark far out, and the centre too.", "Densities of states are of both spins, and are converged to about 5%, except beside narrow peaks and in dips. Those at the Fermi level are averaged over about 0.1 eV, so beside a steep edge they take in its tail.", "The rest of the states lies in shells that aren't named, such as most elements' outer s, or in no orbital, as between the atoms. Most metals' empty p shells aren't projected on, so their neighbours' counts and shares take in part of that weight.", "These states are calculated without spin–orbit coupling, which would split Ta 5d and Te 5p."], "values": {"filled_shells": {"Zr 4d": {"electrons_per_atom": 3.0, "centre_eV": -2.86, "lower_mark_eV": null, "upper_mark_eV": -0.9}, "Ta 5d": {"electrons_per_atom": 3.9, "centre_eV": -3.0, "lower_mark_eV": null, "upper_mark_eV": -0.6}, "Te 5s": {"electrons_per_atom": 1.8, "centre_eV": -11.39, "lower_mark_eV": -12.1, "upper_mark_eV": -8.3}, "Te 5p": {"electrons_per_atom": 4.3, "centre_eV": -3.0, "lower_mark_eV": -4.8, "upper_mark_eV": -1.3}}, "states_at_the_fermi_level_per_eV_per_atom": 0.4, "mean_states_per_eV_per_atom_in_ranges_from_the_fermi_level": {"−1.5 to 0 eV": 0.38, "−0.3 to 0 eV": 0.33, "0 to 0.3 eV": 0.53, "0 to 1.5 eV": 0.62}, "shares_at_the_fermi_level_percent": {"Zr 4d": 34, "Ta 5d": 30, "Te 5p": 30, "Te 5s": 1, "the rest": 4}, "states_at_the_fermi_level_per_eV_per_atom_of_its_element": {"Zr 4d": 0.61, "Ta 5d": 1.08, "Te 5s": 0.008, "Te 5p": 0.18}}, "structure": {"cell": {"a": 15.186, "b": 3.877, "c": 9.548, "beta": 108.9}, "sites": [["Zr", "4i", 0.3343, 0, 0.6683], ["Ta", "2a", 0, 0, 0], ["Te", "4i", 0.02, 0, 0.3032], ["Te", "4i", 0.311, 0, 0.3547], ["Te", "4i", 0.3619, 0, 0.9819]], "relaxed_in": "r²SCAN+rVV10", "starting_structure": "a calculated one from the Alexandria database"}, "ground_state": {"method": "r²SCAN+rVV10", "program": "our DFT code", "energy_above_hull_meV_per_atom": 29, "magnetic_order": "none"}, "notes_on_the_results": {"notes": ["Part of Zr 4d lies far down, among the s bands, which pull its lower mark down to −7.7 eV, so that isn't given as a value.", "Part of Ta 5d lies far down, among the s bands, which pull its lower mark down to −7.3 eV, so that isn't given as a value.", "Within 1.5 eV of the Fermi level the density of states, per eV and atom and averaged over about 0.1 eV, is highest (0.93) at +1.35 eV. Within 1.5 eV of the Fermi level it is lowest (0.23) at −0.60 eV."]}, "run_times": {"this_property": ["Our DFT code, r²SCAN+rVV10 single point with density of states (9 atoms, 400 k-points, 2,592-point k-mesh for the density of states): 86 s on 16 vCPUs (AMD EPYC)."]}}